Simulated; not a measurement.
{"material": "amorphous Si₆₀K₂₁Ca₁₉ oxide", "family": "silicate glasses and oxynitrides", "design": {"base": "Si", "second": "K", "second_percent": 21, "third": "Ca", "third_percent": 19, "fourth": null, "fourth_percent": 0, "nitrogen": 0}, "nominal_atomic_percent": {"Ca": 7.62, "K": 8.42, "O": 59.92, "Si": 24.05}, "method": "One cell of this glass, which learned potentials quenched from the melt and DFT then relaxed. One cell's values scatter about the glass's. Springs kept the hot anions from pairing. So fast a quench leaves more disorder than a real glass has, and the composition may really crystallise or unmix. VASP then calculated the cells in r²SCAN+rVV10 at one k-point, without spin. A cell counts as relaxed if no force is over 0.15 eV/Å. A learned potential proposes how the ions follow a strain or a field, and directions in which it slides are pinned. That can leave one cell's modulus a fifth too high. The moduli are Voigt's averages, an upper bound. Neighbours are counted within 1.32 times the cation's usual distance to its three nearest anions, and their means are over the cations. The mean bond length averages each kind of bond's median. The formation energy is from the elements' crystals and molecules, whose runs had their own cutoff and k-meshes, with no correction. The electrons' responses are plain r²SCAN's. The spectrum is of independent electrons on a finer mesh, with the empty bands raised by HSE06's shift. Tauc's line is fitted where α is 30,000 to 200,000 per cm, and no gap is given where it ends well below the cells' lowest transitions. The index is at 633 nm, from ε∞ in a finite field, with that spectrum's dispersion.", "check_against_measurements": {"summary": "Against measurements on dense films and bulk glasses of oxides and oxynitrides, this method's mean error, and its root-mean-square error in a change, were: density 1% low and 5% (45 cases); Young's modulus 18% low and 21% (29 cases); index 1% high and 3% (34 cases); dielectric constant κ 3% low and 37% (76 cases); Tauc gap 13% low and 23% (31 cases, and 1 with no value). Over amorphous materials of all sorts, they were 1% high and 2% for 50 bond lengths, and 1% high and 13% for 53 coordination numbers. No formation energy or thermal conductivity was compared.", "properties": {"density": {"bar": "met", "least_change_taken_as_resolved": "12%"}, "Young's modulus": {"bar": "missed, with an error in a change of 21% (23% among films), against a bar of 11% and 64% for predicting no change", "least_change_taken_as_resolved": "26%"}, "refractive index": {"bar": "missed, with an error in a change of 4.1% among films, against a bar of 3.5% and 19% for predicting no change", "least_change_taken_as_resolved": "7%"}, "dielectric constant κ": {"bar": "missed, with an error in a change of 37% (45% among films), against a bar of 15% and 90% for predicting no change", "least_change_taken_as_resolved": "57%"}, "Tauc gap": {"bar": "missed, with an error in a change of 23%, against a bar of 9% and 39% for predicting no change", "least_change_taken_as_resolved": "26%"}, "mean bond length": {"bar": "missed, with an error in a change of 2.7% among films, against a bar of 2% and 22% for predicting no change", "least_change_taken_as_resolved": "4%"}, "mean coordination number": {"bar": "missed, with an error in a change of 13% (15% among films), against a bar of 10% and 69% for predicting no change", "least_change_taken_as_resolved": "17%"}}}, "atoms_in_the_cell": {"Ca": 8, "K": 8, "O": 58, "Si": 23}, "density_g_per_cm3": 2.573, "youngs_modulus_gpa": 58.203, "mean_coordination": 5.154, "mean_bond_length_angstrom": 2.228, "formation_energy_ev_per_atom": -2.97, "static_dielectric_constant": 7.081, "refractive_index": 1.56, "tauc_gap_ev": 6.203, "bulk_modulus_gpa": 40.775, "shear_modulus_gpa": 23.058, "electronic_dielectric_constant": 2.399, "hse06_gap_between_levels_at_gamma_ev": 5.574, "failures": [], "structure_from_the_learned_potential": {"cubic_cell_side_angstrom": 11.346, "positions_angstrom": {"Ca": [[6.007, 10.672, 2.216], [6.018, 1.872, 4.537], [0.973, 4.797, 8.935], [11.185, 10.778, 0.568], [6.555, 7.307, 1.854], [1.885, 9.808, 7.752], [9.728, 6.34, 4.462], [11.22, 3.657, 1.92]], "K": [[7.994, 6.366, 8.237], [2.59, 6.542, 0.264], [5.583, 11.023, 7.413], [6.304, 8.524, 5.287], [10.119, 11.02, 5.785], [3.223, 2.125, 7.848], [3.559, 5.333, 5.667], [1.066, 8.84, 4.074]], "O": [[9.815, 8.642, 1.588], [1.112, 2.123, 5.184], [7.974, 4.687, 10.432], [9.892, 1.147, 9.484], [3.353, 9.681, 5.78], [9.516, 10.873, 2.834], [0.828, 4.145, 11.216], [1.26, 4.313, 6.72], [3.985, 8.641, 9.427], [5.313, 6.34, 9.659], [6.622, 8.622, 9.228], [1.453, 10.362, 1.93], [10.777, 2.492, 7.296], [8.403, 4.238, 3.901], [9.918, 8.213, 8.685], [8.589, 6.423, 0.978], [7.411, 3.655, 8.232], [10.811, 7.064, 11.08], [5.32, 11.072, 4.538], [0.309, 8.684, 6.573], [7.496, 2.006, 10.321], [5.46, 10.753, 10.171], [10.126, 6.434, 6.663], [7.228, 6.477, 4.033], [6.782, 4.603, 5.942], [4.578, 3.143, 1.674], [7.283, 1.093, 2.593], [7.474, 9.144, 2.982], [10.513, 3.719, 4.996], [5.519, 3.75, 10.095], [9.241, 3.789, 1.169], [9.755, 8.595, 4.234], [3.812, 0.605, 1.717], [5.785, 2.136, 6.778], [5.764, 4.203, 3.653], [2.648, 0.328, 4.252], [8.03, 10.743, 10.086], [10.877, 6.237, 2.345], [0.941, 2.298, 9.372], [2.75, 2.32, 0.021], [0.641, 7.087, 8.698], [3.508, 9.809, 0.339], [0.51, 9.371, 10.241], [4.954, 4.466, 7.714], [9.101, 0.758, 0.669], [6.701, 4.784, 1.327], [9.769, 2.064, 3.081], [4.532, 5.929, 2.008], [0.423, 0.141, 7.805], [6.632, 9.154, 0.511], [3.792, 9.716, 2.998], [3.085, 4.881, 9.505], [3.752, 2.663, 4.908], [5.234, 7.502, 7.272], [2.215, 2.473, 2.722], [3.099, 11.089, 9.181], [8.316, 1.928, 5.281], [0.308, 1.647, 0.6]], "Si": [[9.194, 2.885, 4.416], [8.631, 0.87, 10.456], [3.923, 10.153, 10.133], [8.206, 4.828, 0.698], [1.161, 2.584, 10.995], [9.071, 9.276, 2.973], [5.24, 7.759, 8.809], [6.226, 3.601, 7.113], [7.097, 3.48, 9.807], [11.132, 8.048, 9.809], [8.832, 0.939, 2.3], [5.28, 4.539, 2.1], [10.891, 7.593, 7.421], [0.302, 3.221, 6.1], [10.108, 7.061, 1.214], [2.489, 1.948, 4.315], [7.016, 4.951, 4.38], [4.634, 4.886, 9.276], [11.184, 1.422, 8.484], [3.797, 10.537, 4.524], [2.996, 10.477, 1.741], [6.75, 9.763, 10.404], [3.31, 2.156, 1.516]]}}, "structure_relaxed_by_dft": {"cubic_cell_side_angstrom": 11.252, "positions_angstrom": {"Ca": [[5.942, 10.572, 2.207], [5.976, 1.835, 4.526], [0.919, 4.753, 8.841], [11.095, 10.655, 0.55], [6.434, 7.25, 1.894], [1.81, 9.724, 7.722], [9.641, 6.233, 4.371], [11.19, 3.612, 1.94]], "K": [[7.902, 6.265, 8.187], [2.487, 6.532, 0.269], [5.414, 10.851, 7.337], [6.907, 8.611, 5.469], [10.56, 11.028, 5.357], [3.171, 2.102, 7.729], [3.635, 5.488, 5.655], [1.176, 8.411, 3.986]], "O": [[9.773, 8.6, 1.523], [1.093, 2.132, 5.138], [7.901, 4.676, 10.412], [9.759, 1.219, 9.375], [3.242, 9.598, 5.789], [9.481, 10.79, 2.809], [0.801, 4.11, 11.131], [1.291, 4.389, 6.599], [3.919, 8.616, 9.223], [5.26, 6.329, 9.512], [6.551, 8.601, 9.072], [1.387, 10.151, 1.965], [10.701, 2.604, 7.24], [8.282, 4.205, 3.865], [9.787, 8.169, 8.555], [8.521, 6.379, 1.087], [7.324, 3.602, 8.238], [10.666, 6.964, 10.928], [5.273, 10.936, 4.528], [0.306, 8.601, 6.444], [7.371, 2.001, 10.344], [5.361, 10.676, 10.115], [9.966, 6.37, 6.561], [7.148, 6.464, 4.064], [6.734, 4.546, 5.957], [4.607, 3.019, 1.715], [7.226, 1.085, 2.583], [7.435, 9.083, 2.934], [10.441, 3.772, 4.903], [5.424, 3.774, 10.098], [9.196, 3.755, 1.219], [9.701, 8.483, 4.172], [3.728, 0.523, 1.67], [5.748, 2.049, 6.755], [5.645, 4.21, 3.698], [2.621, 0.307, 4.204], [7.947, 10.665, 10.012], [10.887, 6.213, 2.305], [0.933, 2.288, 9.278], [2.774, 2.344, 11.246], [0.597, 7.02, 8.563], [3.427, 9.609, 0.336], [0.503, 9.275, 10.119], [4.866, 4.368, 7.68], [9.061, 0.764, 0.664], [6.642, 4.747, 1.401], [9.721, 2.048, 3.08], [4.401, 5.835, 1.974], [0.376, 0.181, 7.681], [6.54, 9.029, 0.484], [3.75, 9.562, 2.998], [3.001, 4.908, 9.444], [3.742, 2.627, 4.9], [5.235, 7.462, 7.088], [2.208, 2.453, 2.695], [2.958, 11.039, 9.182], [8.278, 1.925, 5.289], [0.366, 1.59, 0.606]], "Si": [[9.118, 2.884, 4.388], [8.538, 0.888, 10.378], [3.829, 10.066, 10.057], [8.143, 4.791, 0.774], [1.174, 2.559, 10.894], [9.033, 9.199, 2.919], [5.186, 7.727, 8.629], [6.162, 3.522, 7.099], [6.995, 3.471, 9.813], [10.997, 7.971, 9.677], [8.779, 0.941, 2.284], [5.198, 4.473, 2.122], [10.757, 7.536, 7.289], [0.318, 3.287, 6.018], [10.052, 7.008, 1.192], [2.481, 1.928, 4.284], [6.919, 4.934, 4.4], [4.551, 4.87, 9.219], [11.054, 1.459, 8.379], [3.747, 10.396, 4.517], [2.929, 10.296, 1.741], [6.663, 9.687, 10.302], [3.299, 2.099, 1.49]]}}, "run_times": ["melt and quench on the learned potential PET-MAD-S 1.6 (with VASP's single points, to correct its pressure), 6 runs (97 to 101 atoms): 4,180 to 4,886 s each on 4 vCPUs (Intel Xeon).", "r²SCAN+rVV10 relaxation in VASP, 6 runs (97 to 101 atoms): 329 to 1,435 s each on 16 vCPUs (AMD EPYC, Intel Xeon).", "r²SCAN response to a field in VASP, 4 runs (97 to 101 atoms): 962 to 2,246 s each on 16 vCPUs (AMD EPYC, Intel Xeon).", "r²SCAN response to a field in VASP (again, by damped steps, as the Born charges had missed their sum rule), 2 runs (98 to 100 atoms): 1,290 to 2,530 s each on 16 vCPUs (AMD EPYC, Intel Xeon).", "r²SCAN+rVV10 force constants in VASP, 4 runs (97 to 101 atoms): 521 to 732 s each on 16 vCPUs (AMD EPYC, Intel Xeon).", "r²SCAN+rVV10 elastic constants in VASP, 6 runs (97 to 101 atoms): 994 to 1,641 s each on 16 vCPUs (AMD EPYC).", "HSE06 levels in VASP, 4 runs (97 to 101 atoms): 164 to 233 s each on 16 vCPUs (AMD EPYC, Intel Xeon).", "r²SCAN optical spectrum in VASP, 4 runs (97 to 101 atoms): 440 to 1,140 s each on 16 vCPUs (AMD EPYC, Intel Xeon)."]}